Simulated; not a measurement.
{"material": "amorphous SiO₂/largely crystalline HfO₂ with an oxide layer of 50% Ag and 50% Sr, at 10.9×10¹⁴ cations/cm²", "family": "thinner and thicker dipole layers between amorphous silica and largely crystalline hafnia", "design": {"dopant": "Ag", "codopant": "Sr", "share": 50, "cations": 12}, "added_cations_1e14_per_cm2": {"Ag": 5.44, "Sr": 5.44}, "method": "Learned potentials made this structure. NEP89 quenched the two films, and PET-MAD relaxed them, and then, with every mass set to 25 u, melted the middle of the stack at 5000 K, held it at 3200 K for 4.5 ps, cooled it to 1400 K in 9 ps and then to 100 K, and relaxed it. r²SCAN at 500 eV (PAW, Γ point, dipole correction) then relaxed it for up to 12 steps, towards 0.12 eV/Å. Atoms tagged 0 stayed where the potentials put them, and those tagged 2 moved as one body. The undoped stacks' and crystalline oxides' values were calculated beforehand in the DFT code, with the same PAW files. A threshold shift is the vacuum step of a blank, which is the same stack with a layer of HfO₂, less this stack's. The blank's layer has as many cations as this one. What HSE06 adds to the blank is taken from a blank with eight. No cell was tested for whether bonds still join the silica to the hafnia.", "check_against_measurements": "At this dose the method failed its check. With La, Al and Y, mean shifts from the blank were 0.37 V off, where predicting no shift gives 0.29, though the three came out in the measured order. From the stack with no layer, which wasn't the check's zero, they were 0.20 V off. The measured values were interpolated or scaled from other doses, and the other elements and quantities are unchecked at this one. No measured shift was compared for Ag. Measured with Sr alone, in other stacks: the most negative of five caps of unknown dose (Kirsch et al., Applied Physics Letters, 2008), whose shifts were 0.25 to 0.6 V in size (Sivasubramani et al., VLSI Symposium 2007).", "limits": "There is no silicon channel, gate metal or fixed charge, and the layer was put at the interface by hand. The potentials have no explicit long-range electrostatics. PET-MAD's energies favour large dipoles more than r²SCAN's do, so it probably exaggerates differences between layers. The slab's free faces can set its gap. The melt's height is fixed by an assumed volume for each oxide, which the added thickness mostly repeats.", "note": "This is one small glass. Its step scatters from glass to glass by 0.6 to 1.2 V, depending on the layer, so only the mean of many is a prediction. A state's shares are as the DFT code divides it among the atoms, and another division would give other shares.", "zero_of_the_shifts": "The blank only adds HfO₂ to HfO₂, which should shift nothing, yet its vacuum step lies 0.41 ± 0.05 V from that of the stack with no layer, for an unknown cause. So the zero of these shifts is unsure by about that much, and those from the blank were mostly more negative than the measured ones.", "threshold_shift_of_all_cells_V": {"mean": -1.502, "standard_error": 0.084, "cells": 121, "mean_from_the_stack_with_no_layer": -1.075}, "r2SCAN": {"vacuum_step_hafnia_less_silica_eV": -0.056, "slab_gap_eV": 2.411, "highest_filled_state_shares": {"O": 0.43, "Si": 0.01, "Hf": 0.02, "Sr": 0.01, "Ag": 0.54}, "lowest_empty_state_shares": {"O": 0.47, "Si": 0.07, "Hf": 0.02, "Sr": 0.09, "Ag": 0.35}, "threshold_shift_V": -1.381, "largest_force_left_eV_per_angstrom": 0.064, "dopants": {"Ag": {"effective_coordination_number": 2.9, "oxygen_bond_angstrom": 2.186, "share_of_its_oxygens_on_Si": 0.75, "share_of_its_oxygens_on_Hf": 0.25}, "Sr": {"effective_coordination_number": 5.48, "oxygen_bond_angstrom": 2.534, "share_of_its_oxygens_on_Si": 0.36, "share_of_its_oxygens_on_Hf": 0.64}}, "Si_O_Si_bridges": 44, "oxygens_on_one_Si": 8, "O_O_bonds": 0}, "structure_from_the_learned_potentials": {"cell_angstrom": [10.5, 10.5, 30.0], "elements": "O O O O Si O Si O O O O O Si O O Si Si Si O Si Si O O O Si O Si O O Si O O O Si O O O O O Si Si O O Si O O O O O Si Si O O O O O O Si Si O Si O O O Si Si O O Si O O Si O Hf Hf O O O O O O O O O O O O Hf O O Hf Hf O O O Hf Hf O O Hf O Hf Hf O Hf Hf Hf Hf O O Hf O Hf O O O O O O O O O O Hf O O O O Hf Hf Hf Hf O O O O Hf O Hf O O Hf O O Sr Sr Ag O Ag Ag O Sr O O O Ag O Ag Sr O O Sr Sr O Ag", "tags": "010011110010000101000110111100010010000011101100100010111111000110101101212112222211122112221222111211121121112222121111211121222112122222212111111111111111111111111", "positions_angstrom": [[7.958, 3.794, 7.691], [6.166, 8.464, 10.012], [5.118, 6.359, 5.391], [9.864, 5.05, 6.14], [2.935, 9.548, 9.689], [0.954, 2.814, 9.881], [4.048, 4.872, 10.456], [7.989, 10.377, 12.553], [9.252, 0.925, 7.843], [0.346, 1.408, 5.71], [4.782, 3.823, 11.491], [6.62, 9.999, 7.705], [1.799, 3.466, 8.654], [5.679, 4.941, 7.48], [5.818, 0.955, 5.532], [2.125, 8.217, 14.24], [1.825, 1.175, 6.387], [6.273, 6.899, 10.463], [1.164, 7.209, 6.598], [4.845, 2.131, 6.083], [5.746, 4.946, 5.847], [6.523, 3.446, 9.733], [7.812, 6.636, 10.011], [1.703, 10.051, 6.393], [0.887, 1.345, 10.661], [3.281, 8.511, 10.895], [8.233, 9.201, 13.696], [7.216, 4.849, 12.017], [5.318, 7.782, 7.721], [0.31, 5.913, 7.172], [3.46, 8.271, 6.046], [3.131, 5.925, 11.28], [8.858, 8.914, 8.872], [5.643, 9.071, 8.654], [5.451, 7.105, 11.919], [2.117, 8.838, 8.471], [7.311, 4.863, 5.382], [4.976, 3.59, 5.331], [1.847, 2.175, 7.675], [2.095, 8.552, 6.873], [9.185, 7.399, 9.487], [0.904, 8.038, 13.132], [7.652, 0.524, 10.021], [9.296, 1.217, 6.213], [2.003, 7.536, 15.69], [3.234, 3.981, 9.339], [4.357, 10.012, 8.972], [9.771, 6.56, 8.198], [5.236, 5.814, 9.812], [6.4, 3.652, 8.164], [5.002, 7.804, 6.121], [8.697, 2.614, 5.637], [10.183, 7.341, 10.796], [8.28, 0.032, 5.664], [2.258, 0.417, 10.289], [9.286, 9.732, 14.801], [2.495, 9.79, 14.425], [8.958, 0.032, 9.179], [7.011, 0.667, 11.527], [3.413, 7.51, 13.425], [6.719, 10.214, 6.068], [3.318, 1.574, 5.809], [5.481, 2.404, 7.593], [10.24, 0.343, 10.108], [10.199, 7.154, 12.462], [8.514, 4.124, 6.195], [7.144, 2.286, 11.936], [6.064, 8.851, 5.443], [6.435, 3.65, 11.356], [0.624, 1.767, 12.167], [1.253, 4.799, 7.904], [3.787, 7.309, 11.882], [6.312, 2.49, 22.845], [5.887, 7.817, 18.95], [7.777, 2.488, 24.238], [7.365, 9.214, 19.33], [10.201, 4.216, 21.071], [1.059, 5.99, 22.849], [1.06, 9.495, 22.845], [1.062, 2.493, 22.855], [9.035, 9.503, 22.648], [3.823, 7.744, 24.604], [10.271, 2.456, 18.948], [0.911, 4.18, 16.809], [9.762, 7.721, 20.794], [6.629, 4.236, 24.667], [3.786, 9.504, 22.649], [1.115, 0.807, 19.331], [10.115, 9.91, 18.857], [3.822, 4.242, 24.615], [5.199, 7.738, 23.139], [7.782, 5.987, 24.237], [4.763, 5.962, 18.986], [1.384, 7.743, 24.657], [9.038, 2.491, 22.656], [5.193, 0.74, 23.137], [6.081, 4.445, 19.298], [5.215, 7.83, 17.113], [6.47, 4.247, 17.36], [10.443, 0.743, 23.14], [4.981, 0.746, 21.027], [6.023, 3.216, 15.707], [3.52, 9.519, 20.481], [6.635, 7.738, 24.663], [3.366, 6.069, 20.471], [6.308, 0.731, 19.285], [7.782, 9.492, 24.234], [3.646, 2.514, 20.514], [10.316, 0.744, 21.029], [5.208, 2.522, 19.155], [2.532, 5.99, 24.234], [6.309, 9.49, 22.849], [2.53, 2.492, 24.243], [9.069, 4.242, 24.611], [4.954, 1.53, 15.769], [1.378, 0.74, 24.666], [2.447, 4.232, 20.588], [7.426, 1.464, 17.805], [7.79, 0.917, 20.629], [10.035, 5.54, 18.791], [9.069, 0.74, 24.612], [2.37, 7.823, 20.531], [4.966, 4.265, 21.038], [8.998, 5.831, 20.425], [6.626, 0.74, 24.663], [2.447, 0.768, 20.843], [3.82, 0.743, 24.611], [1.381, 4.244, 24.669], [10.447, 7.743, 23.136], [9.114, 2.478, 20.599], [8.977, 9.615, 20.437], [10.446, 4.24, 23.143], [7.258, 6.334, 19.533], [9.036, 5.993, 22.652], [9.074, 7.744, 24.605], [3.789, 5.988, 22.651], [2.53, 9.495, 24.233], [3.786, 2.495, 22.657], [5.194, 4.237, 23.142], [7.872, 3.908, 20.007], [6.31, 5.986, 22.852], [1.195, 4.197, 18.772], [4.895, 9.755, 18.93], [2.296, 9.827, 18.663], [9.25, 3.404, 12.929], [0.831, 7.788, 18.452], [8.418, 0.21, 16.477], [5.457, 0.348, 11.57], [0.55, 5.169, 15.009], [4.449, 1.724, 9.992], [5.063, 4.709, 14.958], [8.902, 3.556, 17.183], [2.361, 2.389, 18.821], [4.929, 7.828, 20.862], [10.268, 5.645, 13.021], [6.053, 0.021, 14.956], [8.781, 7.835, 12.94], [3.982, 0.036, 13.067], [6.642, 6.255, 13.994], [6.835, 8.701, 14.305], [2.281, 5.878, 18.648], [3.74, 5.959, 16.613], [3.736, 9.885, 16.699], [7.837, 3.422, 14.941], [0.405, 0.315, 13.756]]}, "structure_after_r2SCAN": {"cell_angstrom": [10.5, 10.5, 30.0], "elements": "O O O O Si O Si O O O O O Si O O Si Si Si O Si Si O O O Si O Si O O Si O O O Si O O O O O Si Si O O Si O O O O O Si Si O O O O O O Si Si O Si O O O Si Si O O Si O O Si O Hf Hf O O O O O O O O O O O O Hf O O Hf Hf O O O Hf Hf O O Hf O Hf Hf O Hf Hf Hf Hf O O Hf O Hf O O O O O O O O O O Hf O O O O Hf Hf Hf Hf O O O O Hf O Hf O O Hf O O Sr Sr Ag O Ag Ag O Sr O O O Ag O Ag Sr O O Sr Sr O Ag", "tags": "010011110010000101000110111100010010000011101100100010111111000110101101212112222211122112221222111211121121112222121111211121222112122222212111111111111111111111111", "positions_angstrom": [[7.958, 3.794, 7.691], [6.155, 8.424, 10.007], [5.118, 6.359, 5.391], [9.864, 5.05, 6.14], [2.938, 9.553, 9.687], [0.932, 2.81, 9.855], [4.012, 4.897, 10.482], [7.982, 10.466, 12.538], [9.252, 0.925, 7.843], [0.346, 1.408, 5.71], [4.744, 3.812, 11.482], [6.62, 9.999, 7.705], [1.799, 3.466, 8.654], [5.679, 4.941, 7.48], [5.818, 0.955, 5.532], [2.033, 8.538, 14.024], [1.825, 1.175, 6.387], [6.282, 6.848, 10.522], [1.164, 7.209, 6.598], [4.845, 2.131, 6.083], [5.746, 4.946, 5.847], [6.497, 3.445, 9.721], [7.803, 6.637, 9.947], [1.703, 10.051, 6.393], [0.903, 1.346, 10.648], [3.263, 8.514, 10.878], [8.215, 9.265, 13.66], [7.091, 5.049, 11.836], [5.318, 7.782, 7.721], [0.31, 5.913, 7.172], [3.46, 8.271, 6.046], [3.105, 5.939, 11.328], [8.858, 8.914, 8.872], [5.643, 9.071, 8.654], [5.407, 7.138, 11.944], [2.117, 8.838, 8.471], [7.311, 4.863, 5.382], [4.976, 3.59, 5.331], [1.847, 2.175, 7.675], [2.095, 8.552, 6.873], [9.153, 7.407, 9.441], [0.871, 8.245, 12.906], [7.725, 0.604, 10.003], [9.296, 1.217, 6.213], [1.784, 8.061, 15.527], [3.212, 4.003, 9.35], [4.357, 10.012, 8.972], [9.771, 6.56, 8.198], [5.196, 5.822, 9.823], [6.4, 3.652, 8.164], [5.002, 7.804, 6.121], [8.697, 2.614, 5.637], [10.195, 7.442, 10.678], [8.28, 0.032, 5.664], [2.28, 0.442, 10.265], [9.247, 9.809, 14.79], [2.417, 10.104, 14.02], [8.992, 0.026, 9.179], [7.064, 0.78, 11.49], [3.317, 7.63, 13.415], [6.719, 10.214, 6.068], [3.318, 1.574, 5.809], [5.481, 2.404, 7.593], [10.292, 0.308, 10.091], [10.187, 7.31, 12.313], [8.514, 4.124, 6.195], [7.182, 2.406, 11.913], [6.064, 8.851, 5.443], [6.391, 3.722, 11.326], [0.642, 1.822, 12.138], [1.253, 4.799, 7.904], [3.762, 7.342, 11.896], [6.222, 3.242, 22.334], [5.732, 8.543, 18.438], [7.686, 3.24, 23.727], [7.216, 9.976, 18.761], [10.169, 4.966, 20.506], [0.968, 6.743, 22.337], [0.969, 10.247, 22.334], [0.971, 3.246, 22.344], [8.944, 10.256, 22.136], [3.733, 8.496, 24.093], [10.111, 3.176, 18.478], [0.99, 4.805, 16.53], [9.616, 8.486, 20.247], [6.539, 4.988, 24.156], [3.696, 10.257, 22.137], [0.991, 1.555, 18.886], [9.938, 10.693, 18.322], [3.731, 4.994, 24.104], [5.109, 8.491, 22.627], [7.691, 6.739, 23.726], [4.638, 6.664, 18.506], [1.294, 8.495, 24.146], [8.947, 3.243, 22.144], [5.103, 1.493, 22.626], [6.023, 5.224, 18.806], [4.983, 8.48, 16.643], [6.622, 5.018, 16.943], [10.353, 1.496, 22.629], [4.902, 1.534, 20.48], [6.019, 3.435, 15.685], [3.364, 10.239, 20.013], [6.544, 8.49, 24.152], [3.27, 6.822, 20.02], [6.126, 1.45, 18.732], [7.691, 10.244, 23.723], [3.572, 3.258, 20.016], [10.171, 1.479, 20.528], [5.082, 3.295, 18.534], [2.441, 6.743, 23.723], [6.218, 10.242, 22.337], [2.44, 3.244, 23.731], [8.978, 4.994, 24.1], [5.007, 1.7, 15.568], [1.287, 1.492, 24.155], [2.37, 4.961, 20.196], [7.26, 2.287, 17.235], [7.647, 1.677, 20.027], [9.854, 6.263, 18.273], [8.978, 1.492, 24.101], [2.25, 8.566, 20.119], [4.887, 4.965, 20.534], [8.86, 6.589, 19.929], [6.536, 1.493, 24.152], [2.336, 1.505, 20.391], [3.729, 1.496, 24.1], [1.29, 4.996, 24.158], [10.356, 8.495, 22.624], [8.953, 3.222, 20.113], [8.824, 10.366, 19.904], [10.355, 4.992, 22.632], [7.14, 7.112, 19.026], [8.946, 6.745, 22.14], [8.983, 8.496, 24.093], [3.698, 6.74, 22.14], [2.44, 10.247, 23.721], [3.696, 3.248, 22.145], [5.103, 4.989, 22.631], [7.717, 4.722, 19.749], [6.22, 6.738, 22.341], [1.046, 4.939, 18.536], [4.722, 10.457, 18.444], [2.103, 10.53, 18.251], [9.274, 3.573, 12.78], [0.655, 8.484, 17.908], [8.444, 0.732, 16.269], [5.518, 0.467, 11.426], [0.595, 5.472, 14.682], [4.4, 1.768, 9.918], [4.89, 4.82, 14.903], [8.94, 4.332, 16.707], [2.222, 3.136, 18.423], [4.816, 8.555, 20.362], [10.306, 5.777, 12.773], [6.049, 0.03, 14.943], [8.781, 7.939, 12.848], [4.057, 0.282, 12.896], [6.618, 6.258, 14.054], [6.843, 8.718, 14.259], [2.106, 6.622, 18.309], [3.533, 6.409, 16.242], [3.463, 10.433, 16.288], [7.682, 3.834, 14.627], [0.16, 0.53, 13.751]]}, "run_times": ["melt and quench of 2 cells with the learned potential PET-MAD, 64 runs (165 atoms): 2,866 to 7,043 s each on 4 vCPUs (AMD EPYC, Intel Xeon).", "r²SCAN relaxation, 124 runs (165 atoms): 115 to 1,288 s each on 16 vCPUs (AMD EPYC, Intel Xeon).", "HSE06 single point, 4 runs (165 atoms): 513 to 999 s each on 16 vCPUs (AMD EPYC, Intel Xeon)."]}